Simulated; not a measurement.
{"formula": "BaAuScTe3", "space_group": "P2_1/m", "property": "surface energy and band edges", "of": {"face": "(1 0 -1)", "termination": "Ba, with Te at 1.29 Å beneath it as cut"}, "method": {"name": "r²SCAN+rVV10 on a slab, with HSE06 for the band edges that are marked so", "program": "dft", "known_error": "In our tests on ten faces, ionisation energies were on average 0.4 eV off in HSE06 and 0.8 in r²SCAN, and up to 1.1 and 1.7 too low (MgO), and seven faces' affinities 0.3 and 0.4 eV off on average, and up to 0.9 and 1.2; the surface energy is untested."}, "notes": ["The slab is bare and stoichiometric. A learned potential (PET-OMat) chose its cut and starting positions, from which r²SCAN+rVV10 relaxed it, with its middle held. A reconstruction may have been missed.", "The remaining notes are on the crystal's structure and ground state.", "The ground state's two gaps alone don't show whether spin–orbit coupling has inverted the bands.", "Without spin–orbit coupling, a narrow gap in r²SCAN+rVV10 of a compound of Sb, Te, Hg or Tl can be too wide as well as too narrow.", "With spin–orbit coupling a gap in r²SCAN+rVV10 is usually too narrow, unless the bands are inverted, so it needn't be nearer the real one than the gap without."], "caution": "Some of these results are doubtful; see the notes after them.", "values": {"surface_energy_J_per_m2": 0.59, "ionisation_energy_eV": 2.68, "electron_affinity_eV": 2.38, "ionisation_energy_hse06_eV": 2.83, "electron_affinity_hse06_eV": 2.15, "gap_at_face_eV": 0.31, "tensile_surface_stress_averaged_over_directions_N_per_m": -0.4, "outer_atoms_move_out_from_slab_middle_A": {"Ba": -0.48}}, "structure": {"cell": {"a": 8.697, "b": 4.363, "c": 10.063, "beta": 105.86}, "sites": [["Ba", "2e", 0.2103, 0.25, 0.267], ["Au", "2e", 0.0779, 0.25, 0.5899], ["Sc", "2e", 0.6809, 0.25, 0.1584], ["Te", "2e", 0.1013, 0.25, 0.8709], ["Te", "2e", 0.5528, 0.25, 0.8548], ["Te", "2e", 0.7305, 0.25, 0.4548]], "relaxed_in": "r²SCAN+rVV10", "starting_structure": "a calculated one from the Alexandria database", "slab": {"atoms": 36, "thickness_A": 22.2, "surface_cell": {"a": 4.36, "b": 11.36, "gamma": 90.0}}}, "ground_state": {"method": "r²SCAN+rVV10", "program": "dft", "energy_above_hull_meV_per_atom": 18, "magnetic_order": "none"}, "notes_on_the_results": {"notes": ["The cut breaks 12.1 Ba–Te (3.45 to 3.84 Å) bonds per nm², besides 4.0 Ba–Te (4.40 Å) contacts, for the two new faces together.", "The values leave out spin–orbit coupling, which takes the crystal's gap from 0.31 to 0.20 eV, and can move both band edges. If it inverts the bands, the real face may have states that cross the gap."]}, "run_times": {"this_property": ["The learned potential PET-OMat, first guess at the structure, which DFT may not use (12 atoms): 10 s on 4 vCPUs (AMD EPYC).", "The learned potential PET-OMat, screening and relaxations of candidate slabs, 3 runs (at most 128 atoms): from 37 s (1 face) to 3.1 min (13 faces) on 16 vCPUs, summing to 4.9 min.", "r²SCAN+rVV10 relaxation in a fixed cell, 6 runs (cell with vacuum): from 39 s (24 atoms, 18 k-points, 6 steps) to 88 s (36 atoms, 12 k-points, 7 steps) on 16 vCPUs (Intel Xeon), summing to 6.5 min.", "r²SCAN+rVV10 single point, 9 runs: from 11 s (12 atoms, 105 k-points) to 61 s (36 atoms, 21 k-points, cell with vacuum) on 16 vCPUs, summing to 4.3 min.", "r²SCAN+rVV10 single point, 3 runs (24 atoms, 8 k-points, cell with vacuum): 38 to 52 s each on 4 vCPUs (Intel Xeon), summing to 2.3 min.", "r²SCAN+rVV10 single point with band energies, 3 runs (36 atoms, cell with vacuum): from 59 s (21 k-points, bands at 21 k-points) to 3.1 min (28 k-points, bands at 26 k-points) on 16 vCPUs (Intel Xeon), summing to 5.5 min.", "r²SCAN+rVV10 single point with band energies, 2 runs (12 atoms, 48 k-points, bands at 1 k-point): 11 s each on 4 vCPUs (Intel Xeon).", "HSE06 single point, 4 runs: from 45 s (12 atoms, 48 k-points) to 2.7 min (24 atoms, 8 k-points, cell with vacuum) on 16 vCPUs (Intel Xeon), summing to 7.3 min.", "Together these used 7.8 vCPU-hours.", "These runs were for 3 cuts of its faces together."]}}